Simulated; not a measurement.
{"series": "Binding of C₆H₄O₂²⁻, to give Cu(II) with n × catecholate, at a net charge of +2 − 2n", "what_changes": "the number of ligands, n", "about": "These values are gathered from the members' own records, and the series may have further members that aren't given here. A pair of members is compared in the methods that have both. The methods disagree on it if two put it in opposite orders, each by more than any stated margin, and it's otherwise too close to tell if one is within that margin. Signs are counted likewise. A percentage is null where the mean size is within the margin. Agreement between methods doesn't show that they're right.", "quantities": [{"quantity": "log₁₀ K of binding, with 12 outer waters", "methods_and_checks": ["Single points in def2-TZVPD and SMD water, with any CCSD(T) in a local approximation (DLPNO) and near its basis limit, on B3LYP-D4's structures and vibrations of the lowest forms that a learned potential proposed, at 25 °C. Any CCSD(T) has ωB97M-V's outer waters. All methods share their arrangements, which scatter by about 6 kJ/mol a solute, so small differences between members may be chance. Against 553 binding constants that were measured, or follow from measured constants, ωB97M-V's values with 12 outer waters were 2.5 powers of ten off on average (50% of their mean size), with a mean error of +1.8. The other methods' average misses were: PBE0-D3(BJ) 3.3, r²SCAN-D4 2.9, CCSD(T) 2.5 (on 131). Between like-charged cases that differ only in the ion or the ligand, the 2741 changes were off by 67% of their measured mean size, and 92% of the 1754 of a power of ten or more had the right sign. Within one oxidation state, the 2708 changes were off by 67% of their measured mean size, and 92% of the 1736 of a power of ten or more had the right sign. The check of ωB97M-V, whose marks were 2 powers of ten, 50% and 85%, was missed."], "members": [{"member": "n = 1", "note": "[Cu(H₂O)₆]²⁺ + C₆H₄O₂²⁻ ⇌ [Cu(C₆H₄O₂)(H₂O)₂] + 4 H₂O. Its record lists a doubt.", "ωB97M-V": 13.3, "PBE0-D3(BJ)": 15.7, "r²SCAN-D4": 14.7}, {"member": "n = 2", "note": "[Cu(C₆H₄O₂)(H₂O)₂] + C₆H₄O₂²⁻ ⇌ [Cu(C₆H₄O₂)₂]²⁻ + 2 H₂O. Its record lists a doubt.", "ωB97M-V": 16.9, "PBE0-D3(BJ)": 15.3, "r²SCAN-D4": 14.0}], "agreement": {"margin": 0.5, "all methods": {"on_each_member's_sign": {"agree": 2, "disagree": 0}, "on_each_pair's_order": {"agree": 0, "disagree": 1}}, "PBE0-D3(BJ) against ωB97M-V": {"on_each_member's_sign": {"agree": 2, "disagree": 0}, "on_each_pair's_order": {"agree": 0, "disagree": 0, "too_close_to_tell": 1}, "mean_difference": 0.4, "mean_absolute_difference_as_percent_of_the_mean_size": 13.2, "mean_absolute_difference_in_changes_between_members_as_percent_of_their_mean_size": 111.1}, "r²SCAN-D4 against ωB97M-V": {"on_each_member's_sign": {"agree": 2, "disagree": 0}, "on_each_pair's_order": {"agree": 0, "disagree": 1}, "mean_difference": -0.75, "mean_absolute_difference_as_percent_of_the_mean_size": 14.2, "mean_absolute_difference_in_changes_between_members_as_percent_of_their_mean_size": 119.4}}}, {"quantity": "log₁₀ K of binding, with no outer waters", "methods_and_checks": ["Single points in def2-TZVPD and SMD water, with any CCSD(T) in a local approximation (DLPNO) and near its basis limit, on B3LYP-D4's structures and vibrations of the lowest forms that a learned potential proposed, at 25 °C. Each species' form was chosen by ωB97M-V, allowing for outer waters, and so needn't be its lowest without them, or in another method. Against 553 binding constants that were measured, or follow from measured constants, ωB97M-V's values with no outer waters were 9.3 powers of ten off on average (185% of their mean size), with a mean error of +9.3. The other methods' average misses were: PBE0-D3(BJ) 10.0, r²SCAN-D4 10.1, LC-ωPBE-D3(BJ) 10.4, CCSD(T) 9.1 (on 188). Between like-charged cases that differ only in the ion or the ligand, the 2741 changes were off by 121% of their measured mean size, and 93% of the 1754 of a power of ten or more had the right sign. Within one oxidation state, the 2708 changes were off by 120% of their measured mean size, and 93% of the 1736 of a power of ten or more had the right sign. The check of ωB97M-V, whose marks were 2 powers of ten, 50% and 85%, was missed."], "members": [{"member": "n = 1", "note": "[Cu(H₂O)₆]²⁺ + C₆H₄O₂²⁻ ⇌ [Cu(C₆H₄O₂)(H₂O)₂] + 4 H₂O. For [Cu(C₆H₄O₂)(H₂O)₂]: Its C₆H₄O₂ has a spin population of 1.0 in ωB97M-V, and so is largely a radical. The centre's oxidation state is only formal. Its record lists a doubt.", "ωB97M-V": 29.4, "PBE0-D3(BJ)": 29.7, "r²SCAN-D4": 30.9, "LC-ωPBE-D3(BJ)": 34.0}, {"member": "n = 2", "note": "[Cu(C₆H₄O₂)(H₂O)₂] + C₆H₄O₂²⁻ ⇌ [Cu(C₆H₄O₂)₂]²⁻ + 2 H₂O. For [Cu(C₆H₄O₂)(H₂O)₂]: Its C₆H₄O₂ has a spin population of 1.0 in ωB97M-V, and so is largely a radical. The centre's oxidation state is only formal. Its record lists a doubt.", "ωB97M-V": 28.2, "PBE0-D3(BJ)": 28.7, "r²SCAN-D4": 28.2, "LC-ωPBE-D3(BJ)": 27.9}], "agreement": {"margin": 0.5, "all methods": {"on_each_member's_sign": {"agree": 2, "disagree": 0}, "on_each_pair's_order": {"agree": 1, "disagree": 0}}, "PBE0-D3(BJ) against ωB97M-V": {"on_each_member's_sign": {"agree": 2, "disagree": 0}, "on_each_pair's_order": {"agree": 1, "disagree": 0}, "mean_difference": 0.4, "mean_absolute_difference_as_percent_of_the_mean_size": 1.4, "mean_absolute_difference_in_changes_between_members_as_percent_of_their_mean_size": 16.7}, "r²SCAN-D4 against ωB97M-V": {"on_each_member's_sign": {"agree": 2, "disagree": 0}, "on_each_pair's_order": {"agree": 1, "disagree": 0}, "mean_difference": 0.75, "mean_absolute_difference_as_percent_of_the_mean_size": 2.6, "mean_absolute_difference_in_changes_between_members_as_percent_of_their_mean_size": 125.0}, "LC-ωPBE-D3(BJ) against ωB97M-V": {"on_each_member's_sign": {"agree": 2, "disagree": 0}, "on_each_pair's_order": {"agree": 1, "disagree": 0}, "mean_difference": 2.15, "mean_absolute_difference_as_percent_of_the_mean_size": 8.5, "mean_absolute_difference_in_changes_between_members_as_percent_of_their_mean_size": 408.3}}}, {"quantity": "the product's shortest bond from the centre to that ligand, in Å", "methods_and_checks": ["B3LYP-D4 in C-PCM water, with no outer waters. Each species' form was chosen by ωB97M-V, allowing for outer waters, and so needn't be its lowest without them, or in another method."], "members": [{"member": "n = 1", "note": "In [Cu(C₆H₄O₂)(H₂O)₂]. For [Cu(C₆H₄O₂)(H₂O)₂]: Its C₆H₄O₂ has a spin population of 1.0 in ωB97M-V, and so is largely a radical. The centre's oxidation state is only formal.", "B3LYP-D4": 2.071}, {"member": "n = 2", "note": "In [Cu(C₆H₄O₂)₂]²⁻.", "B3LYP-D4": 1.954}]}]}